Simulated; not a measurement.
{"formula": "CdGeP2", "space_group": "I-42d", "property": "dielectric response", "method": {"name": "r²SCAN perturbation theory, at 0 K", "program": "dft", "known_error": "In our tests against measurements, in r²SCAN, electronic permittivities of main-group and closed-shell compounds were typically 4% too high (65 crystals), and static ones under 20 were 4% off (85, mostly measured at room temperature)."}, "notes": ["In our tests on crystals that have gaps under 1.5 eV and no Pb or Bi, the electronic permittivity was up to 40% off.", "The indices and the reflectance, at normal incidence, hold well below the gap and above the vibrations, and the polarisability is by Clausius and Mossotti's relation. A single permittivity is a mean over directions, and the single index and the reflectance follow from the mean electronic permittivity. The principal indices are listed lowest first, and the birefringence is their spread.", "Tensors have x along a and y in the plane of a and b, and a Born tensor is that of the atom at its site's listed position, with a row for each direction of the field.", "The listed frequencies are harmonic, at Γ and transverse, with each degenerate set given once. Stability away from Γ wasn't calculated.", "The static permittivity is for a cell that keeps its shape, so it leaves out any part from a piezoelectric strain.", "The remaining notes are on the crystal's structure and ground state.", "The gap in r²SCAN is typically 20 to 30% too narrow, by our tests."], "values": {"static_permittivity": 13.2, "electronic_permittivity": 10.8, "ionic_permittivity": 2.39, "refractive_index": 3.29, "principal_refractive_indices": [3.284, 3.284, 3.308], "birefringence": 0.025, "reflectance_below_the_gap": 0.285, "electronic_polarisability_Å3_per_formula_unit": 16.4, "static_permittivity_tensor": [[13.3, 0, 0], [0, 13.3, 0], [0, 0, 13.2]], "electronic_permittivity_tensor": [[10.8, 0, 0], [0, 10.8, 0], [0, 0, 10.9]], "born_charges_e": [{"site": "Cd", "mean": 2.01, "tensor": [[2.15, 0.02, 0], [-0.02, 2.15, 0], [0, 0, 1.72]]}, {"site": "Ge", "mean": 2.28, "tensor": [[2.22, -0.26, 0], [0.26, 2.22, 0], [0, 0, 2.39]]}, {"site": "P", "mean": -2.14, "tensor": [[-2.11, 0, 0], [0, -2.26, 0.22], [0, 0.1, -2.05]]}], "infrared_active_frequencies_cm-1": [65, 89, 120, 179, 283, 286, 345, 370, 383], "permittivity_that_each_adds": [0.02, 0.03, 0.18, 0.17, 0.31, 0.56, 0.68, 0.3, 0.16], "other_optical_frequencies_cm-1": [85, 222, 296, 313, 348, 364], "highest_polar_longitudinal_frequency_cm-1": 393}, "measured": ["The measured refractive index is 3.19, for light of 5 µm polarised along c, by minimum deviation in a prism, on a single crystal (Kildal, Technical Report AFML-TR-72-277, 1972).", "The measured birefringence is 0.0135, positive, for light of 2.1 µm, by minimum deviation in a prism, on a single crystal (Kildal, Technical Report AFML-TR-72-277, 1972).", "An index that is measured with visible or near-infrared light lies above its long-wavelength limit, and the more so the nearer the light is to the gap.", "Measured: electronic permittivity 9.85 (chalcopyrite).", "Measured: refractive index 3.15 (chalcopyrite, at 10600 nm).", "Measured: size of the birefringence 0.0551 (at 850 nm, optically positive, prism).", "Measured: static permittivity 12.02 (chalcopyrite)."], "structure": {"cell": {"a": 5.76, "c": 10.828}, "sites": [["Cd", "4a", 0, 0, 0], ["Ge", "4b", 0, 0, 0.5], ["P", "8d", 0.2834, 0.25, 0.125]], "relaxed_in": "r²SCAN", "starting_structure": "a measured one from the Crystallography Open Database"}, "ground_state": {"method": "r²SCAN", "program": "dft", "energy_above_hull_meV_per_atom": 0, "magnetic_order": "none"}, "notes_on_the_results": {"notes": ["Of the 2.39 that the ions add to the mean permittivity, 0.68 comes from the vibration at 345 cm⁻¹ (kinetic energy 69% P and 29% Ge), 0.56 from that at 286 cm⁻¹ (82% P) and 0.31 from that at 283 cm⁻¹ (86% P and 14% Cd). The lowest vibration that adds 0.1 or more is at 120 cm⁻¹ (52% Ge, 32% Cd and 16% P), and adds 0.18. The polar vibrations' mean frequency, weighted by what each adds and taken over inverse squares, is 251 cm⁻¹. That leaves out those under 120 cm⁻¹, which together add only 0.04.", "The lowest optical vibration's kinetic energy is 79% Cd and 14% P, and the highest one's 81% P and 19% Ge."]}, "run_times": {"this_property": ["r²SCAN DFPT Γ-point phonons, permittivity and Born charges with their ground state (8 atoms, 147 k-points, 256-point k-mesh for the field's response in a reduced basis): 2.2 min on 16 vCPUs (AMD EPYC).", "r²SCAN DFPT permittivity and Born charges with their ground state (8 atoms, 600 k-points, 1,152-point k-mesh for the field's response in a reduced basis): 15 min on 16 vCPUs (Intel Xeon).", "Together these used 4.7 vCPU-hours."]}}